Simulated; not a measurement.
{"formula": "NbPdPtAl", "space_group": "P4mm", "property": "optical response and colour of a metal", "method": {"name": "r²SCAN", "program": "dft", "known_error": "In our tests on 21 metals, its reflectance near 633 nm missed the measured one by 4 percentage points in the median, but by 19 to 28 in copper, TiN and AuAl₂, and in an earlier test by 38 in VN."}, "notes": ["The spectrum is that of independent particles, without local fields or spin–orbit coupling. The free electrons' damping isn't calculated, but taken as 0.1 eV. The transitions between bands are smeared by 0.1 eV, and their lifetimes, which would smooth peaks and dips, are left out.", "A reflectance is a flat surface's at normal incidence, and the colour is that of its mirror reflection in daylight. They and ε are means over polarisations. The film is free-standing and has that mean ε, and the sunlight is AM1.5G. The sphere is far smaller than the wavelength, and a value for a range is a mean over photon energy. The dip is the lowest clear local minimum from 390 to 750 nm, and its place is only rough.", "The lowest plasmon is taken as the first energy at which ε₁ rises through zero with an ε₂ under 2, or under 5 if that zero is sharp. The strongest peak of energy loss can lie far higher. Over 8 eV ε₁ often grazes zero, so the plasmon can be many eV wide, and another zero could have counted. Its energy hasn't been tested against measurement."], "structure": {"cell": {"a": 2.871, "c": 7.351}, "sites": [["Nb", "1a", 0, 0, 0], ["Pd", "1b", 0.5, 0.5, 0.2814], ["Pt", "1b", 0.5, 0.5, 0.7208], ["Al", "1a", 0, 0, 0.4976]], "relaxed_in": "r²SCAN", "starting_structure": "a calculated one from the Alexandria database"}, "values": {"unscreened_plasma_energy_of_free_electrons_eV": 5.7, "least_unscreened_plasma_energy_over_polarisations_eV": 4.75, "polarisation_of_plasmon_and_onset": "across c", "lowest_plasmon_eV": 16.91, "interband_onset_eV": null, "reflectance_percent": {"450 nm": 43, "550 nm": 49, "633 nm": 56, "650 nm": 57}, "permittivity_at_633_nm": {"ε1": -4.2, "ε2": 16}, "dip_in_reflectance": {"wavelength_nm": 420, "reflectance_percent": 41}, "interband_ε2": {"0.5 eV": 61, "0.75 eV": 34, "1 eV": 27, "1.25 eV": 24, "1.5 eV": 22, "2 eV": 15, "3 eV": 12, "5 eV": 11}, "plasmonic_quality_−ε1/ε2_at_633_nm": 0.26, "colour_CIELAB": {"L*": 76, "a*": 3, "b*": 7, "C*": 8}, "sunlight_absorbed_by_an_opaque_piece_percent": 40, "daylight_through_a_10_nm_film_percent": 31, "width_of_hyperbolic_range_eV": 0.0, "absorption_of_a_small_sphere_in_water_um2_per_um3": {"400 to 700 nm": 17, "700 to 1350 nm": 5.5}, "mean_interband_ε2_from_800_to_2500_nm": 31}, "ground_state": {"method": "r²SCAN", "program": "dft", "energy_above_hull_meV_per_atom": 65, "magnetic_order": "none"}, "notes_on_the_results": {"notes": ["The free electrons' plasma energy is 5.70 eV (6.1 across c and 4.8 along c). The plasmon is given for light polarised across c, where the crystal conducts best. That polarisation's ε₁ first rises through zero at 2.36 eV, but with an ε₂ of 12 that is too damped to count as a plasmon. The lowest zero that is sharp, or has little loss, is the plasmon at 16.91 eV.", "Up to 8 eV, the mean ε₂ of the transitions between bands has a local peak of 15 at 3.3 eV. For light polarised across c, the ε₂ of the transitions between bands is already over 1 at 0.3 eV, the lowest energy that is looked at, so no onset is given. A clear window, in which it stays under 1 just above the plasmon, is looked for only where the plasmon lies under 5 eV.", "At 633 nm, depending on the polarisation, it reflects 57% across c and 55% along c, a contrast of 2 points.", "The absorption of a small sphere of it in water has no strong, clear peak between 0.5 and 5 eV, but rises to 44 μm² per μm³ by 5 eV. The sphere's plasmon needs ε₁ near −3.5 and a small ε₂.", "From 3.47 eV to 4.25 eV, ε₁ is negative for one polarisation and positive for another, and that is the widest of several such stretches. But to count as hyperbolic it has to be larger in size than ε₂ in both, and no such range is 0.05 eV wide. Within that stretch it comes nearest at 4.06 eV, where ε is 2.0 + 13i across c and −1.6 + 11i along c."]}, "run_times": {"this_property": ["r²SCAN single point with independent-particle optics (4 atoms, 968 k-points, 484-point k-mesh for the optics, 62 bands, k·p interpolation between the k-points): 38 s on 4 vCPUs (AMD EPYC)."]}}